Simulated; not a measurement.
{"material": "amorphous Sn₁₀Te₇₀Se₂₀", "family": "selector and phase-change alloys", "design": {"base": "Te", "second": "Sn", "second_percent": 10, "third": "Se", "third_percent": 20, "fourth": null, "fourth_percent": 0}, "nominal_atomic_percent": {"Se": 20.0, "Sn": 10.0, "Te": 70.0}, "method": "A learned potential (a NEP) cooled 6 melts of about 100 atoms (starting temperature 1200 K) at 0.7 K/ps, under 0.3 GPa, and another, PET-MAD, annealed them. r²SCAN+rVV10 then relaxed each glass's atoms and volume at 0 K. The melts were cooled under a load, which was chosen to bring six trial glasses near their measured densities. So fast a quench leaves more disorder than a real glass has, and the composition may really crystallise or unmix. VASP then calculated the cells in r²SCAN+rVV10 at one k-point, without spin. A cell counts as relaxed if no force is over 0.15 eV/Å. A learned potential proposes how the ions follow a strain or a field, and directions in which it slides are pinned. That can leave one cell's modulus a fifth too high. The moduli are Voigt's averages, an upper bound. Neighbours are counted within 0.4 Å of the sum of their covalent radii but not across four-membered rings, and their means are over the atoms. The mean bond length averages each kind of bond's median. The formation energy is from the elements' crystals and molecules, whose runs had their own cutoff and k-meshes, with no correction. The electrons' responses are plain r²SCAN's. The spectrum is of independent electrons on a finer mesh, with the empty bands raised by HSE06's shift. Tauc's line is fitted where α is 100,000 to 400,000 per cm. The index is at 1550 nm, from that spectrum alone. The index leaves out the defects' absorption, below the Tauc gap or under 0.25 eV in r²SCAN. A nearly gapless cell's index can be a fifth from the others'.", "check_against_measurements": {"summary": "Against measurements on chalcogenide films and glasses, this method's mean error, and its root-mean-square error in a change, were: density 3% low and 4% (32 cases, and 1 with no value); Young's modulus 14% low and 20% (32 cases); index 7% high and 11% (18 cases); dielectric constant κ 4% high and 24% (8 cases, and 2 with no value); Tauc gap 22% low and 29% (27 cases). Over amorphous materials of all sorts, they were 1% high and 2% for 50 bond lengths, and 1% high and 13% for 53 coordination numbers. Between like materials the Tauc gap did no better than predicting no change. There were too few cases to judge dielectric constant κ. No formation energy or thermal conductivity was compared.", "properties": {"density": {"bar": "met", "least_change_taken_as_resolved": "10%"}, "Young's modulus": {"bar": "missed, with an error in a change of 20%, against a bar of 13% and 44% for predicting no change", "least_change_taken_as_resolved": "22%"}, "refractive index": {"bar": "missed, with an error in a change of 11%, against a bar of 3.5% and 22% for predicting no change", "least_change_taken_as_resolved": "13%"}, "mean bond length": {"bar": "missed, with an error in a change of 2.7% among films, against a bar of 2% and 22% for predicting no change", "least_change_taken_as_resolved": "4%"}, "mean coordination number": {"bar": "missed, with an error in a change of 13% (15% among films), against a bar of 10% and 69% for predicting no change", "least_change_taken_as_resolved": "17%"}}, "failed": {"Tauc gap, between like materials": "an error in a change of 29%, against a bar of 9% and 24% for predicting no change"}}, "remarks": ["Tauc's line is fitted to the cells' mean r²SCAN spectrum of independent electrons, raised by that much, where α is 100,000 to 400,000 cm⁻¹."], "density_g_per_cm3": {"mean": 5.61, "standard_error": 0.011, "cells": 6}, "youngs_modulus_gpa": {"mean": 19.281, "standard_error": 0.606, "cells": 6}, "refractive_index": {"mean": 4.764, "standard_error": 0.082, "cells": 4}, "tauc_gap_ev": {"mean": 0.502, "standard_error": 0.012, "cells": 4}, "mean_coordination": {"mean": 2.503, "standard_error": 0.026, "cells": 6}, "mean_bond_length_angstrom": {"mean": 2.792, "standard_error": 0.005, "cells": 6}, "formation_energy_ev_per_atom": {"mean": 0.025, "standard_error": 0.002, "cells": 6}, "reuss_lower_bound_on_youngs_modulus_gpa": 17.356, "neighbours": {"Se": {"Se": {"number": 0.033, "median_distance_angstrom": 2.651}, "Sn": {"number": 1.383, "median_distance_angstrom": 2.714}, "Te": {"number": 0.967, "median_distance_angstrom": 2.637}}, "Sn": {"Se": {"number": 2.767, "median_distance_angstrom": 2.714}, "Te": {"number": 1.317, "median_distance_angstrom": 2.967}}, "Te": {"Se": {"number": 0.276, "median_distance_angstrom": 2.637}, "Sn": {"number": 0.188, "median_distance_angstrom": 2.967}, "Te": {"number": 1.848, "median_distance_angstrom": 2.837}}}, "spectrum": {"note": "Near and below the gap it includes the defect states that so fast a quench leaves.", "photon_energy_ev": [0.5, 1.0, 1.5, 2.0, 2.5, 3.0, 3.5], "epsilon_2": [4.14, 9.591, 14.472, 18.647, 18.577, 16.23, 13.001]}, "notes_on_the_results": {"remarks": ["Cell 1 gave no response to a field. Its gap in r²SCAN is under 0.25 eV, which is too narrow for a finite field.", "Cell 3 gave no response to a field. Its Born charges missed their sum rule by over 0.1 e an atom, as a stalled run's can, and it is left out.", "Cell 4 gave no response to a field. The electrons didn't reach self-consistency.", "HSE06's highest filled and lowest empty levels at Γ, which may be a defect's, lie 0.36, 0.65, 0.59, 0.55 eV apart in the cells. It puts the six levels on each side of the gap 0.28 eV further apart, on average, than r²SCAN does.", "The cells' own indices are 4.815, 4.694, 4.961, 4.581, and those cells' mean density is 5.598 g/cm³.", "These cells' mean spectrum absorbs at the index's wavelength (α is about 60,000 cm⁻¹), so that figure is the real part."]}, "run_times": ["melt and quench on a learned NEP in LAMMPS, and an anneal on PET-MAD-S 1.6, 6 runs (100 atoms): 860 to 956 s each on 4 vCPUs (AMD EPYC).", "r²SCAN+rVV10 relaxation in VASP, 6 runs (100 atoms): 1,383 to 3,177 s each on 16 vCPUs (AMD EPYC, Intel Xeon).", "r²SCAN response to a field in VASP, with no result, 2 runs: 87 to 9,646 s each on 16 vCPUs (AMD EPYC, Intel Xeon).", "r²SCAN+rVV10 elastic constants in VASP, 6 runs (100 atoms): 989 to 2,706 s each on 16 vCPUs (AMD EPYC, Intel Xeon).", "HSE06 levels in VASP, 4 runs (100 atoms): 218 to 269 s each on 16 vCPUs (AMD EPYC).", "r²SCAN optical spectrum in VASP, 4 runs (100 atoms): 493 to 1,011 s each on 16 vCPUs (AMD EPYC, Intel Xeon).", "r²SCAN response to a field in VASP, 2 runs (100 atoms): 4,879 to 8,504 s each on 16 vCPUs (AMD EPYC).", "r²SCAN+rVV10 force constants in VASP (100 atoms): 786 s on 16 vCPUs (Intel Xeon)."]}